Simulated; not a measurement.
{"formula": "Cu2HgSiTeS3", "space_group": "Cm", "property": "point defect", "of": {"defect": "Mg on Cu's site"}, "method": {"name": "r²SCAN supercell at one k-point, searched from several starting structures in PBEsol, corrected for its size, and set against HSE06's band edges", "program": "VASP 6.6.1, with our DFT code for the band edges and the permittivity, and pydefect 0.10.1 for the correction"}, "notes": ["Charges from +1 to −1 were calculated, in a supercell of 48 atoms whose images lie 10.3 Å apart. There, at one mean-value k-point, away from Γ, VASP relaxed eleven defect structures with PBEsol, and then, with r²SCAN, the best at each charge that the defect held. A relaxation stops, often at its first step in the second functional, once it is predicted to gain under 4 meV more in the first or 8 meV in the second, and that gain is counted. One that runs out of steps may have up to 50 meV left. The size correction (after Kumagai and Oba) uses a static permittivity of 12 to 21 by axis.", "Only the nearest neighbours are listed, so longer bonds may be left out.", "The remaining notes are on the crystal's structure and ground state.", "r²SCAN puts Cu's and Ag's filled d levels too high, so such a compound's gap is typically 0.6 to 1.1 eV too narrow, and can close."], "caution": "Some of these results are doubtful; see the notes after them.", "structure": {"cell": {"a": 8.026, "b": 7.975, "c": 6.559, "beta": 125.86}, "sites": [["Cu", "4b", 0, 0.2242, 0], ["Hg", "2a", 0.4974, 0, 0.4831], ["Si", "2a", 0.9566, 0, 0.454], ["Te", "2a", 0.341, 0, 0.7563], ["S", "2a", 0.8876, 0, 0.7272], ["S", "4b", 0.348, 0.2834, 0.2122]], "relaxed_in": "r²SCAN", "starting_structure": "a calculated one from the Open Quantum Materials Database"}, "values": {"host_band_gap_eV": 1.21, "stable_charges": [1, 0], "transition_levels": [{"charges": "+1/0", "above_valence_band_eV": 1.2, "below_conduction_band_eV": 0.01, "kind": "shallow donor"}], "formation_energy_with_fermi_level_at_valence_band_top_eV": {"+1": -0.03, "0": 1.17, "-1": 2.53}, "formation_energy_with_fermi_level_in_mid_gap_eV": 0.58, "growth_for_these_energies": {"favours_the_defect": "most", "chemical_potentials_from_elements_at_0_K_eV": {"Mg": -2.51, "Cu": -0.03}, "in_equilibrium_with": ["the phases into which the crystal would decompose, in its place", "solid Cu₄Si from our own calculations", "solid SiS₂ from the Materials Project", "solid Cu₅Si₂S₇ (structure by analogy)", "solid Mg₂SiS₄ from the Materials Project"]}}, "ground_state": {"method": "r²SCAN", "program": "our DFT code", "energy_above_hull_meV_per_atom": 91, "magnetic_order": "none"}, "notes_on_the_results": {"notes": ["Aligned by the mean electrostatic potential, HSE06's valence-band top lies 0.58 eV below r²SCAN's, and its conduction-band bottom 0.11 eV above r²SCAN's, whose gap is 0.52 eV with the supercell's settings. These values leave out spin–orbit coupling, which hardly changes the ground state's gap. Unless it is said below, a deep level stays put while those edges move, so its depth changes by that edge's shift.", "The level (+1/0) is shallow: no deeper state of its electron was found by a search that began in PBEsol, and a hydrogen-like model with a calculated band mass of 0.19 free-electron masses binds it by roughly 0.011 eV. No negative state was found to be stable in the gap (though the crossing (+1/−1) lies only 0.07 eV inside the conduction band).", "At a charge of +1, it has 3 S at 2.44 Å and 1 Te at 2.71 Å, where Cu had 3 S at 2.32 Å and 1 Te at 2.58 Å.", "At a charge of −1 it or the atoms near it can rearrange, but the best such structure that was found misses being stable by 0.15 eV where it comes nearest: it has 3 S at 2.50 to 2.54 Å, 1 Hg at 2.65 Å and 1 Te at 2.80 Å, where Cu had 3 S at 2.32 Å and 1 Te at 2.58 Å, and one Hg atom has moved 1.8 Å towards the defect's site.", "These energies put the crystal 91 meV per atom above its competing phases of other formulas, so it is taken as level with them, which narrows the chemical potentials' range or fixes them.", "At a charge of −1 the extra electrons spread widely from each of the search's usual starting structures that settled in PBEsol, whose conduction band lies too low. So four distorted starting structures were relaxed again at a k-point where that band lies 0.62 eV higher. The lowest structure that kept those electrons localised was relaxed in r²SCAN at the usual k-point, and kept them there too.", "With the Fermi level less than 0.03 eV above the valence-band top its energy is below zero, so it would form until it had pushed the Fermi level back. No growth is in equilibrium with so unstable a crystal. Its own atoms' chemical potentials are on average 0.09 eV higher than those that are used, and one element's may be many times that, which would shift the formation energies, but not the levels."], "on_the_method": {"known_error": "Twenty donors' levels were 0.15 eV from measured ones on average, but the seven deeper than 0.1 eV were 0.4 off and the worst 1.4; formation energies were 0.5 eV off for Schottky and Frenkel pairs, nearly all in halides, and a like calculation of neutral oxygen vacancies was 0.8 eV off."}}, "run_times": {"this_property": ["Our DFT code, r²SCAN single point (8 atoms, 60 k-points): 6 s on 4 vCPUs (AMD EPYC 9R45).", "Our DFT code, HSE06 single point with band energies (8 atoms, 80 k-points, bands at 2 k-points): 82 s on 16 vCPUs (Intel Xeon).", "Our DFT code, r²SCAN single point with band energies (8 atoms, 5×5×5 k-mesh, bands at 4 k-points): 12 s on 4 vCPUs (Intel Xeon).", "Our DFT code, r²SCAN DFPT Γ-point phonons, permittivity and Born charges with their ground state (8 atoms, 245 k-points, further k-points of its own for the field's response): 90 s on 16 vCPUs (AMD EPYC).", "pydefect, finite-size charge corrections, 11 runs: 2 to 3 s each on 4 vCPUs (AMD EPYC), summing to 24 s.", "Its runs, timed or not, include those on the perfect crystal, and any on an element, but not those behind its hull of competing phases."]}}